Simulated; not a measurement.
{"formula": "Ba4NpSe6", "space_group": "R-3c", "property": "Mössbauer parameters", "of": {"nucleus": "237Np"}, "method": {"name": "r²SCAN+rVV10", "program": "dft", "known_error": "In our tests its isomer shifts missed 6 measured ones by 6 mm/s on average, of a range of 92."}, "notes": ["The parameters are for atoms at rest. They are calculated with harder PAW data than usual. Velocities are for the γ ray of 59.54 keV. The coupling is eQVzz, for the ground level's tabulated quadrupole moment Q of +3886 mb (Stone, IAEA, INDC(NDS)-0833, 2021).", "The isomer shift is against NpAl₂, from the density at the nucleus by a straight line that is fitted to the measured shifts of 6 sites. So few sites, of which only one is in a metal, make the known error itself unsure. The one of Np(VI) was missed by 16 mm/s when it was left out of the fit. We haven't compared this nucleus's calculated couplings with measured ones.", "Spin–orbit coupling is left out, which can move the gradients at and beside Np. In our tests it moved some heavy elements' by next to nothing, and Bi's in Bi₂Se₃ by over half.", "The gradients are those of the magnetic state, whose order, uneven filling of the orbitals or slight distortion can give a site a gradient or an asymmetry that the structure's symmetry forbids.", "The remaining notes are on the crystal's structure and ground state.", "A partly filled 5f shell has several states in r²SCAN, and a calculation can end in one that is up to 0.1 eV per atom above the lowest, with another gap and another ranking of the magnetic orders.", "The ground state's moments on neptunium are the spins alone, without the orbital moments that spin–orbit coupling brings. The real moments on neptunium, and their order, may be quite different, or they may vanish.", "r²SCAN puts the filled 5f levels of neptunium too high and the empty ones too low, so the real gap may be much wider than r²SCAN's.", "r²SCAN+rVV10 can choose the wrong magnetic order, or give one to a crystal that really has none."], "caution": "The crystal's structure or ground state is in some doubt; see the notes after the results.", "structure": {"cell": {"a": 12.631, "c": 15.693}, "sites": [["Ba", "6a", 0, 0, 0.25], ["Ba", "18e", 0.3745, 0, 0.25], ["Np", "6b", 0, 0, 0], ["Se", "36f", 0.0288, 0.1949, 0.3954]], "relaxed_in": "r²SCAN+rVV10", "starting_structure": "a guess, made by putting other elements into another crystal's structure, and relaxing or resizing it with learned potentials"}, "values": {"sites": {"Np": {"isomer_shift_mm_per_s": 0, "quadrupole_coupling_mm_per_s": null}}}, "ground_state": {"method": "r²SCAN+rVV10", "program": "dft", "energy_above_hull_meV_per_atom": 0, "magnetic_order": "ferromagnetic", "kind_of_order_is_decided_in_this_method": false}, "notes_on_the_results": {"notes": ["At Np the calculation gives a quadrupole coupling eQVzz of +5.53 mm/s, from Vzz = +2.82 along c and η = 0, with Vzz in 10²¹ V/m².", "No quadrupole coupling is given as a value, since the f shell may be partly filled, and this calculation can't be relied on for which of its orbitals are filled.", "No hyperfine field is given, since at Np it usually comes mostly from the 5f electrons' orbital moment, which needs spin–orbit coupling.", "The remaining notes are on the crystal's structure and ground state.", "The magnetic order is undecided, since the lowest states are too close to rank with confidence.", "The gap depends on the order: in r²SCAN+rVV10 and on the same k-points, another state, with opposed spins and no net moment, has a gap that is 0.19 eV wider."]}, "run_times": {"this_property": ["r²SCAN+rVV10 single point with electric field gradients (22 atoms, 80 k-points, spin-polarised, 800 eV cutoff): 6.4 min on 16 vCPUs (Intel Xeon)."]}}